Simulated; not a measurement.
{"formula": "Sm2O2(CN2)", "space_group": "P-3m1", "property": "band gap under pressure", "method": {"name": "r²SCAN, from cells of slightly less and more volume with the shape and atoms relaxed, at 0 K", "program": "our DFT code", "known_error": "In our tests of r²SCAN on nine mostly stiff crystals without moments, the gap's dE/d ln V was on average 1.0 eV from the measured one and its dE/dP 7 meV per GPa, though a soft crystal's error per GPa can be many times that; none of those tests used our PAW files with 4f in the core."}, "notes": ["With 4f held in the core, the band edges are those of the other electrons, and the real crystal may have a 4f level between them.", "The remaining notes are on the crystal's structure and ground state.", "Sm is calculated as trivalent, with its 4f electrons held in the core, so their moment and levels are left out. Its PAW file is pslibrary's, regenerated with an added f projector that was set by agreement with VASP.", "Sm's empty 4f level may really lie below the conduction band, and narrow the gap.", "The gap in r²SCAN is usually too narrow, unless a real 4f level lies inside it."], "values": {"gap_slope_with_pressure_meV_per_GPa": 13.2, "gap_slope_with_log_volume_eV": -1.63, "least_direct_gap_slope_with_log_volume_eV": -1.7, "hydrostatic_bulk_modulus_GPa": 123}, "structure": {"cell": {"a": 3.828, "c": 8.269}, "sites": [["Sm", "2d", "1/3", "2/3", 0.3207], ["C", "1a", 0, 0, 0], ["O", "2d", "1/3", "2/3", 0.6031], ["N", "2c", 0, 0, 0.1485]], "relaxed_in": "r²SCAN", "starting_structure": "a calculated one from the Materials Project"}, "ground_state": {"method": "r²SCAN", "program": "our DFT code", "energy_above_hull_meV_per_atom": 0, "band_gap_eV": 4.21, "magnetic_order_without_4f_moments": "none"}, "notes_on_the_results": {"notes": ["With 2% less and more volume (steps of 0.02 in ln V), and the shape and atoms relaxed, the pressure changes by +2.58 and −2.35 GPa, which is a bulk modulus of 123 GPa. Each 1% of volume changes a by 0.37% and c by 0.27%.", "The r²SCAN gap changes by +32 meV when squeezed and by −33 meV when stretched, so dE/d ln V is −1.63 eV and dE/dP is 13.2 meV per GPa.", "The least direct gap changes by +34 meV when squeezed and by −34 meV when stretched, so its dE/d ln V is −1.70 eV and its dE/dP is 13.7 meV per GPa."]}, "run_times": {"this_property": ["Our DFT code, r²SCAN relaxation in a fixed cell, 5 runs (7 atoms, 450 k-points): from 13 s (3 steps) to 18 s (5 steps) on 4 vCPUs (AMD EPYC), summing to 74 s.", "Our DFT code, r²SCAN single point with band energies, 3 runs (7 atoms, 108 k-points): from 8 s (bands at 53 k-points) to 9 s (bands at 52 k-points) on 4 vCPUs (AMD EPYC), summing to 25 s.", "Together these used 6.6 vCPU-minutes."]}}